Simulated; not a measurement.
{"material": "BaZrO₃/BaSnO₃ on BaZrO₃(001)", "family": "junctions of perovskite oxides", "design": {"substrate": "BaZrO3", "face": "001", "first": "BaZrO3", "second": "BaSnO3"}, "junction": "BaZrO₃/BaSnO₃ on BaZrO₃(001)", "structure": "perovskite", "substrate": "BaZrO₃", "face": "(001)", "method": {"program": "dft", "version": "0.2.0 for most permittivities and relaxations of superlattices", "settings": "PAW at 520 eV. Each layer is relaxed in r²SCAN as a strained bulk crystal. Its band edges are those of a dielectric-dependent hybrid, which is PBE0 with its share of exact exchange set once to the inverse of the layer's electronic permittivity in r²SCAN. r²SCAN adds the shifts from a finer k-mesh and from spin–orbit coupling. The potentials at the atoms of an r²SCAN superlattice line up the two layers, whose middles are held while the interfaces relax, and the barriers are the mean of its two interfaces'."}, "check_against_measurements": {"summary": "The barrier for holes was compared with five measured junctions (Schafranek et al., 2011; Treske et al., 2015; Baniecki et al., 2017; Kim et al., 2019; Hoffmann et al., 2026), which are too few for a verdict. Two of the five are photoemission values that their authors think 0.3 and 0.4 eV too small, and two more junctions were left out since laboratories disagree. Its mean error was 0.58 eV in a value, more than the measured values' mean size of 0.34 eV, and 0.43 eV in a change between two junctions, which beats predicting no change (0.73 eV) only through one of the five. Two barriers calculated as 1.1 eV were measured as 0.16 and 0.30 eV, and one calculated as −0.54 eV as 0.15 eV. HSE06, which hadn't been chosen beforehand, did better on the same five, with 0.37 eV in a value and 0.16 eV in a change. The barrier for electrons did worse than predicting no change, with a mean error of 1.2 eV on six junctions, whose values were derived from valence offsets and gaps, or from tunnelling fits that their authors call underestimates (Kim et al., 2017 and 2019; Cho et al., 2021). Alloys and the gaps are unchecked.", "properties": {"barrier for holes": {"bar": "missed, with too few cases, an error in a change of 0.43 eV, against a bar of 0.35 and 0.73 for predicting no change, and an error in a value of 0.58 eV, against a bar of 0.17", "least_change_taken_as_resolved": "0.75 eV"}}, "failed": {"barrier for electrons": "an error in a change of 0.83 eV, against a bar of 0.13 and 0.27 for predicting no change"}}, "warnings": "An alloy is one small ordered cell, the interfaces are undoped, and the atoms don't vibrate. Whether a layer could be grown, or would relax its strain, separate or take another structure, is untested. Each bulk layer keeps a centre of inversion, so a ferroelectric is calculated unpolarised. The superlattice's free planes can polarise. In five junctions with a titanate, barring their moves in the plane changed the r²SCAN line-up by up to 0.05 eV. Relaxed in the DFT code's r²SCAN, eleven alloys' lattice constants lay from 0.1% below to 0.8% above the interpolated ones, so an alloy's strains can be out by that much. Two B cations in equal amounts are in rock-salt order, whose gap may be far from a random alloy's. The layers share an AO plane at one interface and a BO₂ plane at the other, and the barriers are the mean of the two. Those planes leave no charge even where the cations' valences differ, so any electron gas is left out.", "definitions": "The barrier for electrons is the second layer's conduction edge less the first's, and that for holes is the first's valence edge less the second's. Of the four methods, the last is the result, and the only one that the check against measurements speaks of. The substrate only sets the lattice in the plane. Strain is positive under tension, against a lattice that in an alloy is interpolated linearly between calculated ones.", "barriers_from_the_first_layer_into_the_second_eV": {"r²SCAN": {"electrons": -2.47, "holes": -0.02}, "HSE06": {"electrons": -2.607, "holes": 0.091}, "dielectric-dependent hybrid": {"electrons": -2.645, "holes": 0.088}, "that hybrid with spin–orbit coupling": {"electrons": -2.613, "holes": 0.091}}, "calculated_alignment": "between straddling and staggered, as one barrier is under 0.1 eV", "layers": [{"material": "BaZrO₃", "is_an_ordered_model_of_an_alloy": false, "strains_along_the_cell_vectors_in_the_plane_percent": [0.0, 0.0], "principal_strains_in_the_plane_percent": [0.0, 0.0], "strain_along_the_growth_percent": 0.01, "mean_bonds_A": {"Zr–O": 2.103}, "mean_B_O_B_angles_degrees": {"in the plane": 179.7, "across the plane": 179.6}, "electronic_permittivity_r2scan": 4.48, "share_of_exact_exchange": 0.223, "orbitals_of_the_edges_r2scan": {"valence": {"O 2p": 1.0}, "conduction": {"Zr 4d": 1.0}}, "gap_eV": {"r²SCAN": 3.732, "HSE06": 4.691, "dielectric-dependent hybrid": 5.195, "that hybrid with spin–orbit coupling": 5.163}, "structure_before_relaxing_A": {"symbols": ["O", "O", "O", "O", "O", "O", "O", "O", "O", "O", "O", "O", "Zr", "Zr", "Zr", "Zr", "Ba", "Ba", "Ba", "Ba"], "cell": [[5.947, 0.0, 0.0], [0.0, 5.947, 0.0], [0.0, 0.0, 8.41]], "positions": [[1.338075, 1.635425, -0.210258], [4.311575, 1.338075, 0.210258], [1.635425, 4.608925, -0.210258], [4.608925, 4.311575, 0.210258], [0.297338, 0.0, 2.1025], [2.676162, 2.9735, 2.1025], [1.338075, 1.635425, 4.415258], [4.311575, 1.338075, 3.994742], [1.635425, 4.608925, 4.415258], [4.608925, 4.311575, 3.994742], [-0.297338, 0.0, 6.3075], [3.270838, 2.9735, 6.3075], [0.0, 0.0, 0.0], [2.9735, 2.9735, 0.0], [0.0, 0.0, 4.205], [2.9735, 2.9735, 4.205], [2.9735, 0.0, 2.1025], [0.0, 2.9735, 2.1025], [2.9735, 0.0, 6.3075], [0.0, 2.9735, 6.3075]]}, "structure_after_relaxing_A": {"symbols": ["O", "O", "O", "O", "O", "O", "O", "O", "O", "O", "O", "O", "Zr", "Zr", "Zr", "Zr", "Ba", "Ba", "Ba", "Ba"], "cell": [[5.947, 0.0, 0.0], [0.0, 5.947, 0.0], [0.0, 0.0, 8.410526]], "positions": [[1.486929, 1.486549, 8.405404], [4.460429, 1.486951, 0.005122], [1.486571, 4.460049, 8.405404], [4.460071, 4.460451, 0.005122], [0.007461, -0.000198, 2.102632], [2.966039, 2.973302, 2.102632], [1.486929, 1.486549, 4.210385], [4.460429, 1.486951, 4.200141], [1.486571, 4.460049, 4.210385], [4.460071, 4.460451, 4.200141], [5.939539, 0.000198, 6.307895], [2.980961, 2.973698, 6.307895], [-0.0, -0.0, 0.0], [2.9735, 2.9735, 0.0], [-0.0, -0.0, 4.205263], [2.9735, 2.9735, 4.205263], [2.973296, -0.000427, 2.102632], [0.000204, 2.973073, 2.102632], [2.973704, 0.000427, 6.307895], [-0.000204, 2.973927, 6.307895]]}}, {"material": "BaSnO₃", "is_an_ordered_model_of_an_alloy": false, "strains_along_the_cell_vectors_in_the_plane_percent": [1.8, 1.8], "principal_strains_in_the_plane_percent": [1.8, 1.8], "strain_along_the_growth_percent": -1.06, "mean_bonds_A": {"Sn–O": 2.083}, "mean_B_O_B_angles_degrees": {"in the plane": 180.0, "across the plane": 180.0}, "electronic_permittivity_r2scan": 4.45, "share_of_exact_exchange": 0.225, "orbitals_of_the_edges_r2scan": {"valence": {"O 2p": 0.999}, "conduction": {"O 2s": 0.259, "Sn 5s": 0.688, "Ba 5s": 0.006, "Ba 6s": 0.047}}, "gap_eV": {"r²SCAN": 1.243, "HSE06": 2.175, "dielectric-dependent hybrid": 2.638, "that hybrid with spin–orbit coupling": 2.642}, "structure_before_relaxing_A": {"symbols": ["O", "O", "O", "O", "O", "O", "O", "O", "O", "O", "O", "O", "Sn", "Sn", "Sn", "Sn", "Ba", "Ba", "Ba", "Ba"], "cell": [[5.947, 0.0, 0.0], [0.0, 5.947, 0.0], [0.0, 0.0, 8.174164]], "positions": [[1.338075, 1.635425, -0.20435], [4.311575, 1.338075, 0.20435], [1.635425, 4.608925, -0.20435], [4.608925, 4.311575, 0.20435], [0.297356, 0.0, 2.043541], [2.676144, 2.9735, 2.043541], [1.338075, 1.635425, 4.291432], [4.311575, 1.338075, 3.882732], [1.635425, 4.608925, 4.291432], [4.608925, 4.311575, 3.882732], [-0.297356, 0.0, 6.130623], [3.270856, 2.9735, 6.130623], [0.0, 0.0, 0.0], [2.9735, 2.9735, 0.0], [0.0, 0.0, 4.087082], [2.9735, 2.9735, 4.087082], [2.9735, 0.0, 2.043541], [0.0, 2.9735, 2.043541], [2.9735, 0.0, 6.130623], [0.0, 2.9735, 6.130623]]}, "structure_after_relaxing_A": {"symbols": ["O", "O", "O", "O", "O", "O", "O", "O", "O", "O", "O", "O", "Sn", "Sn", "Sn", "Sn", "Ba", "Ba", "Ba", "Ba"], "cell": [[5.947, 0.0, 0.0], [0.0, 5.947, 0.0], [0.0, 0.0, 8.174771]], "positions": [[1.486673, 1.48682, 8.174728], [4.460173, 1.48668, 4.3e-05], [1.486827, 4.46032, 8.174728], [4.460327, 4.46018, 4.3e-05], [-0.000219, 0.000259, 2.043693], [2.973719, 2.973759, 2.043693], [1.486673, 1.48682, 4.087429], [4.460173, 1.48668, 4.087343], [1.486827, 4.46032, 4.087429], [4.460327, 4.46018, 4.087343], [5.947219, -0.000259, 6.131078], [2.973281, 2.973241, 6.131078], [0.0, 0.0, -0.0], [2.9735, 2.9735, -0.0], [0.0, 0.0, 4.087386], [2.9735, 2.9735, 4.087386], [2.973731, 5e-05, 2.043693], [-0.000231, 2.97355, 2.043693], [2.973269, -5e-05, 6.131078], [0.000231, 2.97345, 6.131078]]}}], "superlattice": {"thicknesses_A": {"BaSnO₃": 22.5, "BaZrO₃": 27.3}, "atoms_held": [1, 3, 6, 8, 11, 14, 17, 20, 23, 26, 29, 31, 34, 36, 39, 42, 45, 48, 51, 53, 56, 59, 63, 66, 70, 73, 76, 79, 82, 85, 89, 92, 95, 98, 102, 105, 108, 111, 115, 118], "structure_before_relaxing_A": {"symbols": ["O", "O", "O", "O", "O", "O", "O", "O", "O", "O", "O", "O", "O", "O", "O", "O", "O", "O", "O", "O", "O", "O", "O", "O", "O", "O", "O", "O", "O", "O", "O", "O", "O", "Sn", "Sn", "Sn", "Sn", "Sn", "Sn", "Sn", "Sn", "Sn", "Sn", "Sn", "Ba", "Ba", "Ba", "Ba", "Ba", "Ba", "Ba", "Ba", "Ba", "Ba", "Ba", "O", "O", "O", "O", "O", "O", "O", "O", "O", "O", "O", "O", "O", "O", "O", "O", "O", "O", "O", "O", "O", "O", "O", "O", "O", "O", "O", "O", "O", "O", "O", "O", "O", "O", "O", "O", "O", "O", "O", "Zr", "Zr", "Zr", "Zr", "Zr", "Zr", "Zr", "Zr", "Zr", "Zr", "Zr", "Zr", "Zr", "Ba", "Ba", "Ba", "Ba", "Ba", "Ba", "Ba", "Ba", "Ba", "Ba", "Ba", "Ba", "Ba"], "cell": [[5.947, 0.0, 0.0], [0.0, 5.947, 0.0], [0.0, 0.0, 49.81483]], "positions": [[1.486673, 1.48682, 49.814787], [1.486673, 1.48682, 8.174728], [1.486673, 1.48682, 16.349499], [4.460173, 1.48668, 8.174814], [4.460173, 1.48668, 16.349585], [1.486827, 4.46032, 49.814787], [1.486827, 4.46032, 8.174728], [1.486827, 4.46032, 16.349499], [4.460327, 4.46018, 8.174814], [4.460327, 4.46018, 16.349585], [5.946781, 0.000259, 2.043693], [5.946781, 0.000259, 10.218464], [5.946781, 0.000259, 18.393235], [2.973719, 2.973759, 2.043693], [2.973719, 2.973759, 10.218464], [2.973719, 2.973759, 18.393235], [1.486673, 1.48682, 4.087429], [1.486673, 1.48682, 12.2622], [1.486673, 1.48682, 20.436971], [4.460173, 1.48668, 4.087343], [4.460173, 1.48668, 12.262114], [4.460173, 1.48668, 20.436885], [1.486827, 4.46032, 4.087429], [1.486827, 4.46032, 12.2622], [1.486827, 4.46032, 20.436971], [4.460327, 4.46018, 4.087343], [4.460327, 4.46018, 12.262114], [4.460327, 4.46018, 20.436885], [0.000219, 5.946741, 6.131078], [0.000219, 5.946741, 14.305849], [2.973281, 2.973241, 6.131078], [2.973281, 2.973241, 14.305849], [2.973281, 2.973241, 22.48062], [-0.0, -0.0, -0.0], [-0.0, -0.0, 8.174771], [-0.0, -0.0, 16.349542], [2.9735, 2.9735, 8.174771], [2.9735, 2.9735, 16.349542], [-0.0, -0.0, 4.087386], [-0.0, -0.0, 12.262157], [-0.0, -0.0, 20.436928], [2.9735, 2.9735, 4.087386], [2.9735, 2.9735, 12.262157], [2.9735, 2.9735, 20.436928], [2.973731, 5e-05, 2.043693], [2.973731, 5e-05, 10.218464], [2.973731, 5e-05, 18.393235], [5.946769, 2.97355, 2.043693], [5.946769, 2.97355, 10.218464], [5.946769, 2.97355, 18.393235], [2.973269, 5.94695, 6.131078], [2.973269, 5.94695, 14.305849], [0.000231, 2.97345, 6.131078], [0.000231, 2.97345, 14.305849], [0.000231, 2.97345, 22.48062], [1.486929, 1.486549, 24.57813], [1.486929, 1.486549, 32.988656], [1.486929, 1.486549, 41.399182], [4.460429, 1.486951, 24.588374], [4.460429, 1.486951, 32.9989], [4.460429, 1.486951, 41.409426], [4.460429, 1.486951, 0.005122], [1.486571, 4.460049, 24.57813], [1.486571, 4.460049, 32.988656], [1.486571, 4.460049, 41.399182], [4.460071, 4.460451, 24.588374], [4.460071, 4.460451, 32.9989], [4.460071, 4.460451, 41.409426], [4.460071, 4.460451, 0.005122], [0.007461, 5.946802, 26.685884], [0.007461, 5.946802, 35.09641], [0.007461, 5.946802, 43.506936], [2.966039, 2.973302, 26.685884], [2.966039, 2.973302, 35.09641], [2.966039, 2.973302, 43.506936], [1.486929, 1.486549, 28.793637], [1.486929, 1.486549, 37.204163], [1.486929, 1.486549, 45.614689], [4.460429, 1.486951, 28.783393], [4.460429, 1.486951, 37.193919], [4.460429, 1.486951, 45.604445], [1.486571, 4.460049, 28.793637], [1.486571, 4.460049, 37.204163], [1.486571, 4.460049, 45.614689], [4.460071, 4.460451, 28.783393], [4.460071, 4.460451, 37.193919], [4.460071, 4.460451, 45.604445], [5.939539, 0.000198, 22.480621], [5.939539, 0.000198, 30.891147], [5.939539, 0.000198, 39.301673], [5.939539, 0.000198, 47.712199], [2.980961, 2.973698, 30.891147], [2.980961, 2.973698, 39.301673], [2.980961, 2.973698, 47.712199], [-0.0, -0.0, 24.583252], [-0.0, -0.0, 32.993778], [-0.0, -0.0, 41.404304], [2.9735, 2.9735, 24.583252], [2.9735, 2.9735, 32.993778], [2.9735, 2.9735, 41.404304], [2.9735, 2.9735, -0.0], [-0.0, -0.0, 28.788515], [-0.0, -0.0, 37.199041], [-0.0, -0.0, 45.609567], [2.9735, 2.9735, 28.788515], [2.9735, 2.9735, 37.199041], [2.9735, 2.9735, 45.609567], [2.973296, 5.946573, 26.685884], [2.973296, 5.946573, 35.09641], [2.973296, 5.946573, 43.506936], [0.000204, 2.973073, 26.685884], [0.000204, 2.973073, 35.09641], [0.000204, 2.973073, 43.506936], [2.973704, 0.000427, 22.480621], [2.973704, 0.000427, 30.891147], [2.973704, 0.000427, 39.301673], [2.973704, 0.000427, 47.712199], [5.946796, 2.973927, 30.891147], [5.946796, 2.973927, 39.301673], [5.946796, 2.973927, 47.712199]]}, "structure_after_relaxing_A": {"symbols": ["O", "O", "O", "O", "O", "O", "O", "O", "O", "O", "O", "O", "O", "O", "O", "O", "O", "O", "O", "O", "O", "O", "O", "O", "O", "O", "O", "O", "O", "O", "O", "O", "O", "Sn", "Sn", "Sn", "Sn", "Sn", "Sn", "Sn", "Sn", "Sn", "Sn", "Sn", "Ba", "Ba", "Ba", "Ba", "Ba", "Ba", "Ba", "Ba", "Ba", "Ba", "Ba", "O", "O", "O", "O", "O", "O", "O", "O", "O", "O", "O", "O", "O", "O", "O", "O", "O", "O", "O", "O", "O", "O", "O", "O", "O", "O", "O", "O", "O", "O", "O", "O", "O", "O", "O", "O", "O", "O", "O", "Zr", "Zr", "Zr", "Zr", "Zr", "Zr", "Zr", "Zr", "Zr", "Zr", "Zr", "Zr", "Zr", "Ba", "Ba", "Ba", "Ba", "Ba", "Ba", "Ba", "Ba", "Ba", "Ba", "Ba", "Ba", "Ba"], "cell": [[5.947, 0.0, 0.0], [0.0, 5.947, 0.0], [0.0, 0.0, 49.81483]], "positions": [[1.478426, 1.478366, 49.775552], [1.486673, 1.48682, 8.174728], [1.486417, 1.486821, 16.351889], [4.460173, 1.48668, 8.174814], [4.459917, 1.486681, 16.352214], [1.47858, 4.468774, 49.775552], [1.486827, 4.46032, 8.174728], [1.486571, 4.460319, 16.351889], [4.460327, 4.46018, 8.174814], [4.460071, 4.460179, 16.352214], [5.948437, 0.000259, 2.034521], [5.946781, 0.000259, 10.218464], [5.947168, 0.000259, 18.396189], [2.973137, 2.973759, 2.057371], [2.973719, 2.973759, 10.218464], [2.972383, 2.973759, 18.396189], [1.48523, 1.485366, 4.082305], [1.486673, 1.48682, 12.2622], [1.48579, 1.486959, 20.449721], [4.461676, 1.485194, 4.081337], [4.460173, 1.48668, 12.262114], [4.459292, 1.486541, 20.448171], [1.485384, 4.461774, 4.082305], [1.486827, 4.46032, 12.2622], [1.485944, 4.460181, 20.449721], [4.46183, 4.461666, 4.081337], [4.460327, 4.46018, 12.262114], [4.459446, 4.460319, 20.448171], [-0.000416, 5.946741, 6.130792], [0.000219, 5.946741, 14.305849], [2.973699, 2.973241, 6.131349], [2.973281, 2.973241, 14.305849], [2.974508, 2.973241, 22.481723], [8.9e-05, 0.0, -0.037449], [0.0, 0.0, 8.174771], [-0.000235, 0.0, 16.351337], [2.9735, 2.9735, 8.174771], [2.973205, 2.9735, 16.351338], [0.000129, 0.0, 4.081717], [0.0, 0.0, 12.262157], [-0.000809, 0.0, 20.44239], [2.973406, 2.9735, 4.090984], [2.9735, 2.9735, 12.262157], [2.972913, 2.9735, 20.442389], [2.973945, 5e-05, 2.05202], [2.973731, 5e-05, 10.218464], [2.972948, 5e-05, 18.39616], [5.946767, 2.97355, 2.052028], [5.946769, 2.97355, 10.218464], [5.946509, 2.97355, 18.396159], [2.973409, 5.94695, 6.131509], [2.973269, 5.94695, 14.305849], [-4.6e-05, 2.97345, 6.131492], [0.000231, 2.97345, 14.305849], [-0.000425, 2.97345, 22.47594], [1.486156, 1.48666, 24.592677], [1.486929, 1.486549, 32.988656], [1.48688, 1.48608, 41.399622], [4.459655, 1.486839, 24.596166], [4.460429, 1.486951, 32.9989], [4.461005, 1.486787, 41.408363], [4.46905, 1.478536, -0.037188], [1.485798, 4.459938, 24.592677], [1.486571, 4.460049, 32.988656], [1.486522, 4.460518, 41.399622], [4.459297, 4.460563, 24.596166], [4.460071, 4.460451, 32.9989], [4.460647, 4.460615, 41.408363], [4.468692, 4.468866, -0.037188], [0.00296, 5.946802, 26.681089], [0.007461, 5.946802, 35.09641], [0.004721, 5.946802, 43.512656], [2.969275, 2.973302, 26.681088], [2.966039, 2.973302, 35.09641], [2.968274, 2.973302, 43.503159], [1.486536, 1.486542, 28.790383], [1.486929, 1.486549, 37.204163], [1.487073, 1.486535, 45.605914], [4.460039, 1.486961, 28.783438], [4.460429, 1.486951, 37.193919], [4.460496, 1.487028, 45.600988], [1.486178, 4.460056, 28.790383], [1.486571, 4.460049, 37.204163], [1.486715, 4.460063, 45.605914], [4.459681, 4.460441, 28.783438], [4.460071, 4.460451, 37.193919], [4.460138, 4.460374, 45.600988], [5.944929, 0.000198, 22.481724], [5.940686, 0.000198, 30.889342], [5.939539, 0.000198, 39.301673], [5.944823, 0.000198, 47.715743], [2.979518, 2.973698, 30.889342], [2.980961, 2.973698, 39.301673], [2.976154, 2.973698, 47.70345], [-0.00028, 0.0, 24.587087], [0.0, 0.0, 32.993778], [-0.000217, 0.0, 41.405641], [2.972808, 2.9735, 24.587086], [2.9735, 2.9735, 32.993778], [2.973693, 2.9735, 41.402821], [2.97392, 2.9735, -0.03229], [-0.00071, 0.0, 28.786854], [0.0, 0.0, 37.199041], [0.000323, 0.0, 45.612674], [2.973223, 2.9735, 28.786854], [2.9735, 2.9735, 37.199041], [2.973404, 2.9735, 45.600969], [2.973127, 5.946573, 26.679785], [2.973296, 5.946573, 35.09641], [2.973577, 5.946573, 43.508261], [-0.000452, 2.973073, 26.679785], [0.000204, 2.973073, 35.09641], [9.8e-05, 2.973073, 43.508264], [2.972971, 0.000427, 22.475947], [2.973109, 0.000427, 30.888835], [2.973704, 0.000427, 39.301673], [2.974038, 0.000427, 47.711643], [5.946759, 2.973927, 30.888831], [5.946796, 2.973927, 39.301673], [5.946876, 2.973927, 47.71164]]}}, "run_times": ["r²SCAN relaxation of a strained layer in the DFT code, 4 runs (20 atoms): 38 to 77 s each on 16 vCPUs (AMD EPYC).", "r²SCAN bands and permittivity of a strained layer in the DFT code, 2 runs (20 atoms): 100 to 113 s each on 16 vCPUs (AMD EPYC).", "r²SCAN, HSE06, dielectric-dependent hybrid and spin–orbit levels of a strained layer in the DFT code, 2 runs (20 atoms): 133 to 157 s each on 16 vCPUs (AMD EPYC).", "r²SCAN relaxation of the superlattice (120 atoms): 157 s on 16 vCPUs (AMD EPYC)."]}